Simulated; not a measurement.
{"formula": "Al6(BO3)5F3", "space_group": "P6_3/m", "property": "band gap under pressure", "method": {"name": "r²SCAN, from cells of slightly less and more volume with the shape and atoms relaxed, at 0 K", "program": "dft", "known_error": "In our tests of r²SCAN on nine mostly stiff crystals without moments, the gap's dE/d ln V was on average 1.0 eV from the measured one and its dE/dP 7 meV per GPa, though a soft crystal's error per GPa can be many times that."}, "notes": ["The remaining notes are on the crystal's structure and ground state.", "The gap in r²SCAN is typically 20 to 30% too narrow, by our tests."], "caution": "Some of these results are doubtful; see the notes after them.", "structure": {"cell": {"a": 8.558, "c": 8.172}, "sites": [["Al", "12i", 0.0152, 0.3525, 0.0753], ["B", "4f", "1/3", "2/3", 0.5543], ["B", "6h", 0.2335, 0.231, 0.25], ["O", "6h", 0.3029, 0.1167, 0.25], ["O", "12i", 0.0884, 0.8035, 0.1017], ["O", "12i", 0.1501, 0.561, 0.5545], ["F", "6h", 0.1128, 0.5001, 0.25]], "relaxed_in": "r²SCAN", "starting_structure": "a measured one from the Crystallography Open Database"}, "values": {"gap_slope_with_pressure_meV_per_GPa": null, "gap_slope_with_log_volume_eV": null, "least_direct_gap_slope_with_log_volume_eV": null, "hydrostatic_bulk_modulus_GPa": 164}, "ground_state": {"method": "r²SCAN", "program": "dft", "energy_above_hull_meV_per_atom": 0, "band_gap_eV": 7.03, "magnetic_order": "none"}, "notes_on_the_results": {"notes": ["With 2% less and more volume (steps of 0.02 in ln V), and the shape and atoms relaxed, the pressure changes by +3.41 and −3.14 GPa, which is a bulk modulus of 164 GPa. Each 1% of volume changes a by 0.34% and c by 0.33%.", "The r²SCAN gap changes by +101 meV when squeezed and by −115 meV when stretched. Those make no single slope. The squeezed side alone gives a dE/d ln V of −5.05 eV and the stretched side −5.74, and neither counts as a result.", "The least direct gap changes by +96 meV when squeezed and by −110 meV when stretched. Those make no single slope. The squeezed side alone gives a dE/d ln V of −4.78 eV and the stretched side −5.51, and neither counts as a result."]}, "run_times": {"this_property": ["r²SCAN relaxation in a fixed cell, 5 runs (58 atoms, 5×5×5 k-mesh): from 16 s (1 step) to 45 s (5 steps) on 16 vCPUs (AMD EPYC), summing to 2.3 min.", "r²SCAN single point with band energies, 3 runs (58 atoms, 3×3×3 k-mesh, bands at 22 k-points): 13 to 18 s each on 16 vCPUs (AMD EPYC), summing to 46 s.", "Together these used 49 vCPU-minutes."]}}